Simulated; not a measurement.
{"formula": "SrSc2S4", "space_group": "Cmcm", "property": "effective masses", "method": {"name": "r²SCAN without spin–orbit coupling or phonons, as the bare bands' conductivity masses, averaged over each edge's carriers at 300 K", "program": "The DFT code and BoltzTraP2 26.3.1", "known_error": "In our tests against HSE06 with spin–orbit coupling, r²SCAN's mean masses were 8% off for the electrons of 12 semiconductors and 13% off for the holes of nine, which were mostly too light."}, "notes": ["A carrier's mass is the harmonic mean over directions.", "The distance to the next band is the least at one k-point, among the states within 0.1 eV of the edge.", "Coordinates of k are in the reciprocal axes of the conventional cell.", "The remaining notes are on the crystal's structure and ground state.", "The gap in r²SCAN is typically 20 to 30% too narrow, by our tests."], "values": {"electron_mass_mₑ": 0.61, "electron_masses_by_direction_mₑ": {"along a": 0.35, "along b": 0.76, "along c": 1.4}, "electron_density_of_states_mass_mₑ": 0.69, "effective_density_of_conduction_states_at_300_K_per_cm3": 1.4e+19, "conduction_bottom_at": "zone-boundary point k = (0, 1, 0)", "distance_to_the_next_conduction_band_eV": 0.12, "hole_mass_mₑ": 1.1, "hole_masses_by_direction_mₑ": {"along c": 0.69, "along a": 1.4, "along b": 1.5}, "hole_density_of_states_mass_mₑ": 1.3, "effective_density_of_valence_states_at_300_K_per_cm3": 3.7e+19, "valence_top_at": "Γ", "distance_to_the_next_valence_band_eV": 0.0}, "structure": {"cell": {"a": 3.808, "b": 12.4, "c": 12.893}, "sites": [["Sr", "4c", 0, 0.1107, 0.25], ["Sc", "8f", 0, 0.3651, 0.0673], ["S", "4a", 0, 0, 0], ["S", "4c", 0, 0.4343, 0.25], ["S", "8f", 0, 0.2678, 0.61]], "relaxed_in": "r²SCAN", "starting_structure": "a calculated one from the Alexandria database"}, "ground_state": {"method": "r²SCAN", "program": "dft", "energy_above_hull_meV_per_atom": 27, "magnetic_order": "none"}, "notes_on_the_results": {"notes": ["The remaining notes are on the crystal's structure and ground state.", "The crystal lies 27 meV per atom above another structure of this formula, a measured one (COD 2106989) in space group Pnma."]}, "run_times": {"this_property": ["r²SCAN single point with band energies, 6 runs (14 atoms, 40 k-points): from 8 s (bands at 50 k-points) to 16 s (bands at 248 k-points) on 16 vCPUs (AMD EPYC), summing to 77 s.", "BoltzTraP2, band interpolation and Boltzmann transport (14 atoms, 6 bands, 463 irreducible k-points): 20 s on 4 vCPUs (AMD EPYC).", "Together these used 22 vCPU-minutes."]}}